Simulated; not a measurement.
{"formula": "Y2CoRuO6", "space_group": "P2_1/c", "property": "magnetic ordering temperature, exchange couplings and magnons", "method": {"name": "r²SCAN linear response, with a classical Monte Carlo", "program": "The DFT code and UppASD 6.0.2"}, "notes": ["These values belong to the calculated collinear order, which may well not be the real one, and another order would have others.", "The spins are turned slightly, with all the electrons free to relax, and the energy is mapped on E = −Σ J e·e over pairs of unit vectors, so a positive J favours parallel spins.", "The magnons are from linear spin-wave theory without anisotropy.", "The response leaves out the U with which the crystal was relaxed.", "The Curie–Weiss temperature is much rougher than an ordering temperature, and can have the wrong sign where couplings compete.", "A coupling's neighbours are the number of such pairs that an atom of its first site has, on average.", "An element's sites are numbered as they come in the structure.", "The remaining notes are on the crystal's structure and ground state.", "r²SCAN+U can choose the wrong magnetic order, or give one to a crystal that really has none."], "caution": "The crystal's structure or ground state is in some doubt; see the notes after the results.", "values": {"neel_temperature_K": 86, "mean_field_temperature_K": 166, "curie_weiss_temperature_K": -6.5, "model_keeps_the_order": true, "magnon_bandwidth_meV": 64, "fastest_magnon_speed_km_per_s": 11, "slowest_magnon_speed_km_per_s": 4.0, "mean_spins_with_what_they_induce_μB": {"Co": 2.89, "Ru": 1.92}, "chief_couplings": [{"pair": "Co–Ru", "distance_Å": 3.77, "neighbours": 2, "spins": "opposed", "J_meV": -11.9}, {"pair": "Co–Ru", "distance_Å": 3.9, "neighbours": 2, "spins": "parallel", "J_meV": 13.3}, {"pair": "Co–Ru", "distance_Å": 3.9, "neighbours": 2, "spins": "parallel", "J_meV": -0.7}, {"pair": "Co–Co", "distance_Å": 5.26, "neighbours": 2, "spins": "parallel", "J_meV": -0.6}, {"pair": "Co–Co", "distance_Å": 7.8, "neighbours": 4, "spins": "parallel", "J_meV": -1.4}, {"pair": "Ru–Ru", "distance_Å": 5.43, "neighbours": 4, "spins": "opposed", "J_meV": 0.9}, {"pair": "Ru–Ru", "distance_Å": 5.43, "neighbours": 4, "spins": "opposed", "J_meV": 0.0}, {"pair": "Ru–Ru", "distance_Å": 5.77, "neighbours": 2, "spins": "parallel", "J_meV": -0.9}]}, "structure": {"cell": {"a": 5.257, "b": 5.765, "c": 9.191, "beta": 124.85}, "sites": [["Y", "4e", 0.2187, 0.0792, 0.7481], ["Co", "2a", 0, 0, 0], ["Ru", "2d", 0.5, 0, 0.5], ["O", "4e", 0.1284, 0.1896, 0.4423], ["O", "4e", 0.2594, 0.6954, 0.438], ["O", "4e", 0.3815, 0.0452, 0.2587]], "relaxed_in": "r²SCAN+U (U = 2.3 eV on Co)", "starting_structure": "a guess, made by putting other elements into another crystal's structure, and relaxing or resizing it with learned potentials"}, "ground_state": {"method": "r²SCAN+U", "program": "dft", "energy_above_hull_meV_per_atom": null, "magnetic_order": "antiferromagnetic"}, "notes_on_the_results": {"notes": ["In this calculation it is an insulator, with a gap of 0.45 eV. That is judged on a k-mesh, between whose points so narrow a gap may close. The moment on O1 (0.11 μB) counts as induced, and not as a spin. Induced moments are by Hirshfeld's partitioning.", "All of one atom's couplings add up to: Co +42.6, Ru +43.1 meV. In such a sum each counts as positive where it favours this order. The model fades them out between 7 and 14 Å, and each sum is of the faded ones, though the chief couplings are given whole. In the model, parallel spins lie 22 meV per spin above this order, with the structure held.", "In the model this order is stable against every small turn, so no spiral, canting or other order lies lower.", "The response is on a k-mesh of 126 points, with a smearing of 0.05 eV.", "Moments on 4d and 5d elements, here Ru, often shrink when they're turned far, which this model leaves out.", "With the same couplings, quantum spins that all had one S would have mean-field and Curie–Weiss temperatures (S + 1)/S times as large as these classical ones. But the model's moments differ in size, and if the real spins do too, no such factor holds.", "The remaining notes are on the crystal's structure and ground state.", "The energy above the hull isn't given, since it didn't pass our checks.", "The crystal has moments on Ru, which has no U, and in our tests on such compounds the gap in r²SCAN+U was typically a third of HSE06's.", "The ground state leaves out spin–orbit coupling, which is strong on Ru, and can change or remove the moments, and with them the order and any gap."]}, "run_times": {"this_property": ["r²SCAN single point (20 atoms, 72 k-points, spin-polarised, light settings): 21 s on 16 vCPUs (AMD EPYC).", "r²SCAN single point with exchange couplings (20 atoms, 126 k-points, spin-polarised): 6.7 min on 16 vCPUs (Intel Xeon).", "UppASD, classical Heisenberg Monte Carlo temperature scan with the model's ground state and spin waves (4 spins and 412 couplings per cell, supercells of some thousands of spins): 2.3 min on 2 vCPUs (AMD EPYC).", "Together these used 1.9 vCPU-hours."]}}